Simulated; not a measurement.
{"formula": "PbTiO3", "space_group": "P4mm", "property": "relaxed structure and ground state", "method": {"name": "vdW-DF-cx", "program": "VASP 6.6.1", "in_general": "The crystal is relaxed with density functional theory in VASP, a plane-wave PAW code, using vdW-DF-cx, a nonlocal van der Waals functional, with spin. DFT starts from a learned potential's guess (PET-MAD or PET-OMat) where that lies near the starting structure, and from the starting structure too where the guess goes far. A few collinear magnetic orders are tried wherever a moment survives, and the relaxation keeps the starting symmetry unless such an order lowers it. All this is at 0 K, for perfectly ordered crystals, without zero-point energy, spin–orbit coupling or a Hubbard U. VASP gives the energies, forces and stresses, and our own optimiser moves the atoms and the cell, with the stress corrected for the finite cutoff.", "caveats": ["Spin–orbit coupling, which is left out, may narrow this gap. In our tests on 186 insulators with lead, pooled over methods from PBE and r²SCAN to hybrids and G₀W₀, it took 0.3 eV off the gap in the median, and up to 1.4."]}, "structure": {"cell": {"a": 3.895, "c": 4.119}, "sites": [["Pb", "1a", 0, 0, 0], ["Ti", "1b", 0.5, 0.5, 0.4685], ["O", "1b", 0.5, 0.5, 0.9024], ["O", "2c", 0.5, 0, 0.3954]], "relaxed_in": "vdW-DF-cx", "starting_structure": "a measured one from the Crystallography Open Database", "before_relaxation": {"space_group": "P4mm", "cell": {"a": 3.899, "c": 4.15}, "sites": [["Pb", "1a", 0, 0, 0], ["Ti", "1b", 0.5, 0.5, 0.4618], ["O", "1b", 0.5, 0.5, 0.887], ["O", "2c", 0.5, 0, 0.385]]}}, "values": {"volume_Å3_per_atom": 12.5, "density_g_per_cm3": 8.05, "formation_energy_eV_per_atom": -2.442, "band_gap_eV": 1.73, "least_direct_gap_eV": 2.09, "magnetic_order": "none"}, "measured": ["Measured at 298 K: a = 3.899 Å and c = 4.150 Å (Yoshiasa et al., Acta Crystallographica B, 2016; COD 2107521). The relaxed volume is 0.9% smaller. In the measured cell, the relaxed fractional coordinates put every atom within 0.04 Å of its measured place."], "notes_on_the_results": {"notes": ["Relaxed PbTiO₃: space group P4mm, 5 atoms in the primitive cell, 12.50 Å³ per atom, 8.05 g/cm³", "Neighbours: Pb has 8 O (4 at 2.54 and 4 at 2.78 Å) [4 more O at 3.16 Å]. Ti has 6 O (1 at 1.79, 4 at 1.97 and 1 at 2.33 Å) [TiO₆ octahedron, uneven bonds, angles 81 to 99°]. O1 has 2 Ti at 1.79 and 2.33 Å (180° apart) and 4 Pb at 2.78 Å. O2 has 2 Ti at 1.97 Å (162° apart) and 2 Pb at 2.54 Å. The shortest Pb–Ti distance is 3.36 Å, Pb–Pb 3.90 Å and Ti–Ti 3.90 Å.", "Formation energy: −2.442 eV per atom, from fcc Pb (space group Fm-3m), ω-Ti (space group P6/mmm; vdW-DF-cx puts this form 14 meV per atom lower than hcp Ti) and O₂ molecules.", "Magnetism: no moments survive from a start with parallel spins.", "Band gap (vdW-DF-cx): 1.73 eV, indirect, from X to Z. The least direct gap is 2.09 eV, at Z. Spin–orbit coupling, which is left out, may narrow this gap. In our tests on 186 insulators with lead, pooled over methods from PBE and r²SCAN to hybrids and G₀W₀, it took 0.3 eV off the gap in the median, and up to 1.4."]}, "run_times": {"this_calculation": ["VASP, vdW-DF-cx single point, 2 runs (5 atoms): 21 s (5×5×5 k-mesh, spin-polarised, light settings) and 39 s (320 k-points) on 16 vCPUs (AMD EPYC).", "The learned potential PET-OMat, finite-difference Hessian to precondition DFT's relaxation, 2 runs (5 atoms): 8 to 9 s each on 4 vCPUs (AMD EPYC).", "VASP, vdW-DF-cx relaxation, 2 runs (5 atoms, 5×5×5 k-mesh): 92 s (6 steps) and 1.8 min (3 steps) on 16 vCPUs (AMD EPYC).", "VASP, vdW-DF-cx single point with band energies (5 atoms, 128 k-points, bands at 145 k-points): 38 s on 16 vCPUs (Intel Xeon).", "Together these used 80 vCPU-minutes."]}}